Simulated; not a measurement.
{"material": "Ag(001) on MoN-ended MoN(11−20) (δ-MoN structure)", "family": "metal films on conducting carbides and nitrides", "design": {"metal": "Ag(001)", "substrate": "MoN(11-20):MoN"}, "interface": "Ag(001) on MoN-ended MoN(11−20) (δ-MoN structure)", "metal_structure": "fcc", "model": "A clean film on a clean face, at 0 K. It is strained to a common cell with at least six of its atoms to a layer, and never to a smaller one or a multiple of that, even where the two lattices match, so it usually meets the face at many different sites. The work of adhesion is the work to part them, or twice the metal's surface energy if that is less. The contact angle follows from it by the Young–Dupré equation.", "method": "r²SCAN+rVV10 with PAW at 450 eV, in the DFT code. The learned potential PET-MAD searched for the face's reconstruction and the film's placing, and DFT relaxed the lowest that it found, with the ceramic's lower half held and the film's outer layers rigid. There is no dipole correction. Each material's crystal and surface energy, and an insulator's band edges, were calculated once beforehand, and aren't among this design's timed runs.", "check_against_measurements": {"summary": "The work of adhesion was compared with published wetting, mostly read at second hand (Samsonov 1980, Xiao 1996, Nicholas 1998, Frage 2002, and others). Nearly all is of liquid drops, whose works were divided by 0.78, the median ratio of the liquids' measured tensions to the calculated surface energies. Only six pairs on these crystals were scored, too few for a verdict. Changes between Ag, Cu, Co and Ni on TiN were 0.89 J/m² off, against 1.68 for predicting none. The one change of substrate was 2.7 J/m² off, against a single doubtful angle for Co on ZrN, so the least change is supported only for a change of metal. On TiN and TiC, Ag, Cu, Co and Sn came out 0.5 to 1.2 J/m² too high. Pairs that reacted in the laboratory or were disputed were left out, though some are allowed here, such as Co on TiC. The angle was not scored, and the height is unchecked. Those six are all on the rock salt structure. Two that were found later, Cu on Mo₂C and Ag on Ti₂SnC, were missed by 0.1 and 0.2 J/m². The second was calculated to wet fully, so its value is just twice silver's surface energy. The other structures are unchecked, as are films of Sb, Bi and compounds.", "properties": {"work of adhesion": {"bar": "missed, with an error in a change of 1.30 J/m² where at most 0.45 was allowed, on 4 independent changes where 8 were needed", "least_change_taken_as_resolved": "1.5 J/m²"}}}, "warnings": ["This face's ending names its highest atoms, or an ionic crystal's highest cation, which needn't make up its whole outer plane."], "work_of_adhesion_J_per_m2": 2.22, "work_to_part_J_per_m2": 2.22, "work_to_part_before_sides_relax_J_per_m2": 2.36, "work_to_part_by_PET_MAD_J_per_m2": 1.67, "given_back_as_sides_relax_J_per_m2": {"film": 0.04, "ceramic": 0.1}, "contact_angle_degrees": 44, "metal_surface_energy_J_per_m2": 1.29, "ceramic_surface_energy_mean_of_both_faces_J_per_m2": 2.89, "first_layer_above_highest_ceramic_atom_angstrom": 2.28, "first_layer_to_nearest_ceramic_atom": {"Ag–Mo": {"least_angstrom": 2.83, "mean_angstrom": 3.0, "film_atoms": 14, "film_atoms_near_the_least": 11, "near_means_within_angstrom": 0.35}, "Ag–N": {"least_angstrom": 2.3, "mean_angstrom": 2.7, "film_atoms": 14, "film_atoms_near_the_least": 8, "near_means_within_angstrom": 0.35}}, "in_the_top_angstrom_of_a_cell_of_the_bare_face": "4 N and 4 Mo", "area_angstrom2": 111.6, "film_principal_strains": [-0.0171, -0.0232], "angle_as_laid_between_film_shortest_in_plane_bond_and_face_shortest_repeat_degrees": 0.0, "k_mesh": [5, 2, 1], "crystals": ["MoN is indexed in P63mc, with a = 5.723 Å, c = 5.630 Å, as DFT relaxed it. It started from the Crystallography Open Database's entry 1532798, which PET-MAD relaxed first."], "structure_relaxed_by_PET_MAD": {"cell_angstrom": [[0.0, 5.63, 0.0], [-19.827, 0.0, 0.0], [0.0, 0.0, 27.785]], "elements": ["Mo", "Mo", "Mo", "Mo", "N", "N", "N", "N", "N", "N", "N", "N", "Mo", "Mo", "Mo", "Mo", "Mo", "Mo", "N", "N", "N", "N", "N", "N", "Mo", "Mo", "Mo", "Mo", "N", "N", "Mo", "Mo", "Mo", "Mo", "Mo", "Mo", "N", "N", "N", "N", "N", "N", "N", "N", "Mo", "Mo", "Mo", "Mo", "N", "N", "N", "N", "N", "N", "Mo", "Mo", "Mo", "Mo", "Mo", "Mo", "Mo", "Mo", "N", "N", "Mo", "Mo", "Mo", "Mo", "N", "N", "N", "N", "N", "N", "N", "N", "Mo", "Mo", "Mo", "Mo", "N", "N", "N", "N", "Mo", "Mo", "N", "N", "Mo", "Mo", "Mo", "Mo", "Mo", "Mo", "N", "N", "Ag", "Ag", "Ag", "Ag", "Ag", "Ag", "Ag", "Ag", "Ag", "Ag", "Ag", "Ag", "Ag", "Ag", "Ag", "Ag", "Ag", "Ag", "Ag", "Ag", "Ag", "Ag", "Ag", "Ag", "Ag", "Ag", "Ag", "Ag", "Ag", "Ag", "Ag", "Ag", "Ag", "Ag", "Ag", "Ag", "Ag", "Ag", "Ag", "Ag", "Ag", "Ag", "Ag", "Ag", "Ag", "Ag", "Ag", "Ag", "Ag", "Ag", "Ag", "Ag", "Ag", "Ag", "Ag", "Ag"], "positions_angstrom": [[-7.475, 2.851, 6.731], [-17.388, 2.851, 6.731], [-2.439, 0.038, 6.731], [-12.353, 0.038, 6.731], [-3.948, 1.352, 6.703], [-13.862, 1.352, 6.703], [-5.965, 4.166, 6.704], [-15.878, 4.166, 6.704], [-2.324, 4.293, 5.5], [-12.237, 4.293, 5.5], [-7.59, 1.477, 5.5], [-17.503, 1.477, 5.5], [-7.416, 0.028, 6.699], [-17.33, 0.028, 6.699], [-2.496, 2.845, 6.699], [-12.409, 2.845, 6.699], [-4.79, 2.734, 7.994], [-14.703, 2.734, 7.994], [-6.64, 1.51, 8.051], [-16.553, 1.51, 8.051], [-3.273, 4.325, 8.051], [-13.186, 4.325, 8.051], [-8.922, 4.244, 6.776], [-18.835, 4.244, 6.776], [-19.787, 0.001, 8.04], [-9.874, 0.001, 8.04], [-0.04, 2.817, 8.04], [-9.953, 2.817, 8.04], [-0.991, 1.43, 6.777], [-10.904, 1.43, 6.777], [-5.124, 5.549, 7.994], [-15.037, 5.549, 7.994], [-2.546, 2.806, 9.38], [-12.46, 2.806, 9.38], [-7.367, 5.621, 9.38], [-17.28, 5.621, 9.38], [-9.088, 1.361, 9.497], [-19.001, 1.361, 9.497], [-0.826, 4.176, 9.497], [-10.739, 4.176, 9.497], [-5.782, 4.176, 9.498], [-15.696, 4.176, 9.498], [-4.131, 1.361, 9.498], [-14.044, 1.361, 9.498], [-2.41, 5.621, 9.615], [-12.324, 5.621, 9.615], [-7.503, 2.806, 9.615], [-17.416, 2.806, 9.615], [-1.658, 1.523, 10.897], [-11.564, 1.528, 10.88], [-8.258, 4.343, 10.884], [-18.162, 4.337, 10.898], [-3.292, 4.198, 10.899], [-13.203, 4.201, 10.888], [-9.794, 2.824, 10.869], [-19.701, 2.821, 10.891], [-5.01, -0.023, 10.896], [-14.922, -0.022, 10.876], [-4.907, 2.794, 10.88], [-14.813, 2.793, 10.89], [-0.121, 5.635, 10.89], [-10.03, 5.637, 10.871], [-6.622, 1.384, 10.892], [-16.529, 1.386, 10.894], [-7.529, 2.843, 12.335], [-17.428, 2.838, 12.363], [-2.393, 0.022, 12.363], [-12.299, 0.029, 12.328], [-4.101, 1.347, 12.343], [-14.005, 1.339, 12.324], [-5.823, 4.155, 12.324], [-15.719, 4.157, 12.348], [-0.853, 4.165, 12.344], [-10.762, 4.151, 12.347], [-9.068, 1.333, 12.351], [-18.965, 1.349, 12.336], [-7.333, 5.645, 12.461], [-17.241, 5.656, 12.479], [-2.577, 2.837, 12.497], [-12.494, 2.835, 12.448], [-6.546, 1.516, 13.646], [-16.445, 1.512, 13.688], [-8.318, 4.296, 13.667], [-18.246, 4.285, 13.651], [-4.847, 2.859, 13.644], [-14.715, 2.879, 13.652], [-3.383, 4.322, 13.677], [-13.272, 4.334, 13.647], [-0.08, 0.049, 13.661], [-10.083, 0.096, 13.657], [-19.732, 2.862, 13.667], [-9.748, 2.906, 13.65], [-5.089, 0.054, 13.654], [-14.997, 0.06, 13.64], [-1.568, 1.47, 13.655], [-11.508, 1.488, 13.659], [-23.914, 4.31, 16.057], [-21.108, 4.269, 15.951], [-18.267, 4.279, 15.987], [-15.481, 4.302, 16.075], [-12.571, 4.325, 15.857], [-9.799, 4.309, 16.146], [-26.756, 4.3, 15.78], [-23.944, 7.114, 16.042], [-21.153, 7.089, 16.012], [-18.317, 7.09, 15.888], [-15.496, 7.128, 16.092], [-12.674, 7.135, 15.781], [-9.774, 7.122, 16.134], [-26.825, 7.12, 15.91], [-25.391, 5.707, 18.074], [-22.529, 5.696, 18.123], [-19.704, 5.694, 18.09], [-16.898, 5.708, 18.116], [-14.024, 5.718, 18.084], [-11.25, 5.716, 18.111], [-8.34, 5.706, 18.123], [-25.385, 2.903, 18.08], [-22.528, 2.885, 18.117], [-19.704, 2.876, 18.089], [-16.897, 2.887, 18.125], [-14.018, 2.898, 18.078], [-11.247, 2.891, 18.114], [-8.338, 2.899, 18.12], [-23.956, 4.296, 20.248], [-21.124, 4.296, 20.248], [-18.291, 4.296, 20.248], [-15.459, 4.296, 20.248], [-12.627, 4.296, 20.248], [-9.794, 4.296, 20.248], [-26.788, 4.296, 20.248], [-23.956, 7.111, 20.248], [-21.124, 7.111, 20.248], [-18.291, 7.111, 20.248], [-15.459, 7.111, 20.248], [-12.627, 7.111, 20.248], [-9.794, 7.111, 20.248], [-26.788, 7.111, 20.248], [-25.372, 5.704, 22.286], [-22.54, 5.704, 22.286], [-19.708, 5.704, 22.286], [-16.875, 5.704, 22.286], [-14.043, 5.704, 22.286], [-11.21, 5.704, 22.286], [-8.378, 5.704, 22.286], [-25.372, 2.889, 22.286], [-22.54, 2.889, 22.286], [-19.708, 2.889, 22.286], [-16.875, 2.889, 22.286], [-14.043, 2.889, 22.286], [-11.21, 2.889, 22.286], [-8.378, 2.889, 22.286]]}, "structure_relaxed_by_DFT": {"cell_angstrom": [[0.0, 5.63, 0.0], [-19.827, 0.0, 0.0], [0.0, 0.0, 27.785]], "elements": ["Mo", "Mo", "Mo", "Mo", "N", "N", "N", "N", "N", "N", "N", "N", "Mo", "Mo", "Mo", "Mo", "Mo", "Mo", "N", "N", "N", "N", "N", "N", "Mo", "Mo", "Mo", "Mo", "N", "N", "Mo", "Mo", "Mo", "Mo", "Mo", "Mo", "N", "N", "N", "N", "N", "N", "N", "N", "Mo", "Mo", "Mo", "Mo", "N", "N", "N", "N", "N", "N", "Mo", "Mo", "Mo", "Mo", "Mo", "Mo", "Mo", "Mo", "N", "N", "Mo", "Mo", "Mo", "Mo", "N", "N", "N", "N", "N", "N", "N", "N", "Mo", "Mo", "Mo", "Mo", "N", "N", "N", "N", "Mo", "Mo", "N", "N", "Mo", "Mo", "Mo", "Mo", "Mo", "Mo", "N", "N", "Ag", "Ag", "Ag", "Ag", "Ag", "Ag", "Ag", "Ag", "Ag", "Ag", "Ag", "Ag", "Ag", "Ag", "Ag", "Ag", "Ag", "Ag", "Ag", "Ag", "Ag", "Ag", "Ag", "Ag", "Ag", "Ag", "Ag", "Ag", "Ag", "Ag", "Ag", "Ag", "Ag", "Ag", "Ag", "Ag", "Ag", "Ag", "Ag", "Ag", "Ag", "Ag", "Ag", "Ag", "Ag", "Ag", "Ag", "Ag", "Ag", "Ag", "Ag", "Ag", "Ag", "Ag", "Ag", "Ag"], "positions_angstrom": [[-7.475, 2.851, 6.731], [-17.388, 2.851, 6.731], [-2.439, 0.038, 6.731], [-12.353, 0.038, 6.731], [-3.948, 1.352, 6.703], [-13.862, 1.352, 6.703], [-5.965, 4.166, 6.704], [-15.878, 4.166, 6.704], [-2.324, 4.293, 5.5], [-12.237, 4.293, 5.5], [-7.59, 1.477, 5.5], [-17.503, 1.477, 5.5], [-7.416, 0.028, 6.699], [-17.33, 0.028, 6.699], [-2.496, 2.845, 6.699], [-12.409, 2.845, 6.699], [-4.79, 2.734, 7.994], [-14.703, 2.734, 7.994], [-6.64, 1.51, 8.051], [-16.553, 1.51, 8.051], [-3.273, 4.325, 8.051], [-13.186, 4.325, 8.051], [-8.922, 4.244, 6.776], [-18.835, 4.244, 6.776], [-19.787, 0.001, 8.04], [-9.874, 0.001, 8.04], [-0.04, 2.817, 8.04], [-9.953, 2.817, 8.04], [-0.991, 1.43, 6.777], [-10.904, 1.43, 6.777], [-5.124, 5.549, 7.994], [-15.037, 5.549, 7.994], [-2.546, 2.806, 9.38], [-12.46, 2.806, 9.38], [-7.367, 5.621, 9.38], [-17.28, 5.621, 9.38], [-9.088, 1.361, 9.497], [-19.001, 1.361, 9.497], [-0.826, 4.176, 9.497], [-10.739, 4.176, 9.497], [-5.782, 4.176, 9.498], [-15.696, 4.176, 9.498], [-4.131, 1.361, 9.498], [-14.044, 1.361, 9.498], [-2.41, 5.621, 9.615], [-12.324, 5.621, 9.615], [-7.503, 2.806, 9.615], [-17.416, 2.806, 9.615], [-1.656, 1.528, 10.896], [-11.568, 1.532, 10.885], [-8.256, 4.348, 10.887], [-18.169, 4.342, 10.893], [-3.303, 4.186, 10.894], [-13.214, 4.188, 10.891], [-9.828, 2.849, 10.859], [-19.734, 2.841, 10.885], [-4.991, 0.034, 10.923], [-14.908, 0.034, 10.902], [-4.919, 2.849, 10.906], [-14.83, 2.848, 10.919], [-0.091, 5.656, 10.882], [-9.997, 5.663, 10.862], [-6.612, 1.371, 10.894], [-16.519, 1.374, 10.889], [-7.497, 2.838, 12.299], [-17.403, 2.832, 12.318], [-2.418, 0.017, 12.32], [-12.328, 0.023, 12.297], [-4.103, 1.366, 12.349], [-14.006, 1.366, 12.329], [-5.82, 4.183, 12.329], [-15.717, 4.178, 12.35], [-0.833, 4.167, 12.339], [-10.741, 4.155, 12.333], [-9.085, 1.339, 12.336], [-18.988, 1.354, 12.333], [-7.382, 5.636, 12.465], [-17.288, 5.641, 12.461], [-2.534, 2.824, 12.475], [-12.444, 2.824, 12.454], [-6.54, 1.524, 13.63], [-16.428, 1.516, 13.631], [-8.326, 4.303, 13.661], [-18.248, 4.296, 13.644], [-4.811, 2.886, 13.611], [-14.688, 2.9, 13.627], [-3.4, 4.328, 13.632], [-13.28, 4.342, 13.632], [-0.13, 0.079, 13.623], [-10.096, 0.104, 13.603], [-19.684, 2.895, 13.627], [-9.729, 2.918, 13.598], [-5.125, 0.076, 13.629], [-15.025, 0.081, 13.606], [-1.569, 1.48, 13.647], [-11.501, 1.49, 13.656], [-23.928, 4.324, 16.029], [-21.098, 4.284, 15.911], [-18.278, 4.281, 15.956], [-15.488, 4.319, 16.026], [-12.594, 4.269, 15.847], [-9.815, 4.341, 16.077], [-26.72, 4.263, 15.755], [-23.946, 7.122, 15.992], [-21.146, 7.109, 15.979], [-18.337, 7.09, 15.86], [-15.484, 7.147, 16.056], [-12.704, 7.074, 15.759], [-9.773, 7.154, 16.07], [-26.818, 7.09, 15.886], [-25.397, 5.706, 18.037], [-22.528, 5.714, 18.062], [-19.705, 5.704, 18.046], [-16.9, 5.72, 18.057], [-14.025, 5.716, 18.044], [-11.252, 5.73, 18.046], [-8.347, 5.718, 18.058], [-25.389, 2.899, 18.039], [-22.533, 2.9, 18.058], [-19.709, 2.886, 18.047], [-16.902, 2.901, 18.065], [-14.016, 2.898, 18.039], [-11.246, 2.903, 18.054], [-8.342, 2.916, 18.048], [-23.959, 4.306, 20.158], [-21.126, 4.306, 20.158], [-18.294, 4.306, 20.158], [-15.462, 4.306, 20.158], [-12.629, 4.306, 20.158], [-9.797, 4.306, 20.158], [-26.791, 4.306, 20.158], [-23.959, 7.121, 20.158], [-21.126, 7.121, 20.158], [-18.294, 7.121, 20.158], [-15.462, 7.121, 20.158], [-12.629, 7.121, 20.158], [-9.797, 7.121, 20.158], [-26.791, 7.121, 20.158], [-25.375, 5.714, 22.196], [-22.542, 5.714, 22.196], [-19.71, 5.714, 22.196], [-16.878, 5.714, 22.196], [-14.045, 5.714, 22.196], [-11.213, 5.714, 22.196], [-8.381, 5.714, 22.196], [-25.375, 2.899, 22.196], [-22.542, 2.899, 22.196], [-19.71, 2.899, 22.196], [-16.878, 2.899, 22.196], [-14.045, 2.899, 22.196], [-11.213, 2.899, 22.196], [-8.381, 2.899, 22.196]]}, "run_times": ["search of a film's placings with PET-MAD (152 atoms): 82 s on 16 vCPUs (AMD EPYC).", "r²SCAN+rVV10 relaxation of a slab, 5 runs (56 to 152 atoms): 84 to 672 s each on 16 vCPUs (AMD EPYC, Intel Xeon)."]}